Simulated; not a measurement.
{"formula": "In2CrZr2S6", "space_group": "C2/m", "property": "infrared spectrum", "method": {"name": "r²SCAN+U+rVV10 (U = 1 eV on Cr), from the harmonic vibrations at Γ and the Born charges, with those charges from Berry phases, and with the electronic permittivity in PBEsol+U (U = 2.8 eV on Cr)", "program": "dft", "known_error": "In our tests of r²SCAN on 200 measured infrared and Raman lines of 41 crystals, half of the frequencies were within 1.6% and nine in ten within 7%, soft ones worst, but no intensity was compared with a measurement; none of those tests was on a magnet or was in r²SCAN+U+rVV10."}, "notes": ["By symmetry, the optical modes are 7Ag + 8Bg, seen in Raman spectra alone; and 6Au + 9Bu, seen in infrared spectra alone.", "Only a few kinds of bond are examined in naming a mode's motion, so it may also stretch others.", "The lines are at their harmonic, transverse frequencies, and a negative one is imaginary. Stability away from Γ wasn't calculated. Intensities are areas, averaged over directions and for a mole of the formula as it's written. A relative one has the largest as 100, and is null where symmetry forbids the line. Brackets give the direction of the field that is absorbed. Only the main shares of the kinetic energy are given.", "The remaining notes are on the crystal's structure and ground state.", "r²SCAN can choose the wrong magnetic order, or give one to a crystal that really has none."], "caution": "Some of these results are doubtful; see the notes after them.", "values": {"infrared_active_lines": 15, "strongest_line_cm-1": null, "as_calculated_for_the_unstable_structure": {"strongest_line_cm-1": 224, "its_intensity_km_per_mol": 1643, "total_intensity_km_per_mol": 7970, "highest_polar_longitudinal_frequency_cm-1": 337, "lines": [{"frequency_cm-1": -24, "symmetry": "Bg", "relative_intensity": null, "raman_active": true, "kinetic_energy": "In 77%, S 22%"}, {"frequency_cm-1": 49, "symmetry": "Au (∥ b)", "relative_intensity": 1, "raman_active": false, "kinetic_energy": "In 63%, Zr 25%"}, {"frequency_cm-1": 55, "symmetry": "Bu (⊥ b)", "relative_intensity": 4, "raman_active": false, "kinetic_energy": "In 64%, S 16%"}, {"frequency_cm-1": 55, "symmetry": "Bg", "relative_intensity": null, "raman_active": true, "kinetic_energy": "In 78%, S 20%"}, {"frequency_cm-1": 61, "symmetry": "Ag", "relative_intensity": null, "raman_active": true, "kinetic_energy": "In 96%"}, {"frequency_cm-1": 68, "symmetry": "Bu (⊥ b)", "relative_intensity": 53, "raman_active": false, "kinetic_energy": "In 62%, S 28%"}, {"frequency_cm-1": 85, "symmetry": "Bg", "relative_intensity": null, "raman_active": true, "kinetic_energy": "S 55%, In 44%"}, {"frequency_cm-1": 99, "symmetry": "Bg", "relative_intensity": null, "raman_active": true, "kinetic_energy": "Zr 91%"}, {"frequency_cm-1": 113, "symmetry": "Bu (⊥ b)", "relative_intensity": 2, "raman_active": false, "kinetic_energy": "Cr 53%, S 25%, Zr 21%"}, {"frequency_cm-1": 125, "symmetry": "Au (∥ b)", "relative_intensity": 10, "raman_active": false, "kinetic_energy": "Cr 60%, Zr 21%, S 17%"}, {"frequency_cm-1": 136, "symmetry": "Bu (⊥ b)", "relative_intensity": 20, "raman_active": false, "kinetic_energy": "Cr 41%, Zr 37%, S 21%"}, {"frequency_cm-1": 162, "symmetry": "Ag", "relative_intensity": null, "raman_active": true, "kinetic_energy": "Zr 79%, S 20%"}, {"frequency_cm-1": 171, "symmetry": "Bg", "relative_intensity": null, "raman_active": true, "kinetic_energy": "Zr 76%, S 22%"}, {"frequency_cm-1": 176, "symmetry": "Ag", "relative_intensity": null, "raman_active": true, "kinetic_energy": "S 98%", "motion": "stretches Cr–S"}, {"frequency_cm-1": 179, "symmetry": "Bu (⊥ b)", "relative_intensity": 94, "raman_active": false, "kinetic_energy": "S 69%, Cr 18%", "motion": "stretches Cr–S"}, {"frequency_cm-1": 189, "symmetry": "Au (∥ b)", "relative_intensity": 63, "raman_active": false, "kinetic_energy": "S 61%, Cr 29%", "motion": "stretches Cr–S"}, {"frequency_cm-1": 224, "symmetry": "Bu (⊥ b)", "relative_intensity": 100, "raman_active": false, "kinetic_energy": "S 79%", "motion": "stretches Zr–S"}, {"frequency_cm-1": 235, "symmetry": "Ag", "relative_intensity": null, "raman_active": true, "kinetic_energy": "S 98%", "motion": "stretches Cr–S"}, {"frequency_cm-1": 236, "symmetry": "Bg", "relative_intensity": null, "raman_active": true, "kinetic_energy": "S 92%", "motion": "stretches Zr–S"}, {"frequency_cm-1": 248, "symmetry": "Bg", "relative_intensity": null, "raman_active": true, "kinetic_energy": "S 97%", "motion": "stretches Zr–S"}, {"frequency_cm-1": 251, "symmetry": "Ag", "relative_intensity": null, "raman_active": true, "kinetic_energy": "S 99%", "motion": "stretches Zr–S"}, {"frequency_cm-1": 252, "symmetry": "Bu (⊥ b)", "relative_intensity": 12, "raman_active": false, "kinetic_energy": "S 97%", "motion": "stretches Zr–S"}, {"frequency_cm-1": 253, "symmetry": "Au (∥ b)", "relative_intensity": 36, "raman_active": false, "kinetic_energy": "S 83%, Zr 16%", "motion": "stretches Zr–S"}, {"frequency_cm-1": 270, "symmetry": "Au (∥ b)", "relative_intensity": 8, "raman_active": false, "kinetic_energy": "S 99%", "motion": "stretches Zr–S"}, {"frequency_cm-1": 275, "symmetry": "Ag", "relative_intensity": null, "raman_active": true, "kinetic_energy": "S 83%, Zr 17%", "motion": "stretches Zr–S"}, {"frequency_cm-1": 277, "symmetry": "Bu (⊥ b)", "relative_intensity": 23, "raman_active": false, "kinetic_energy": "S 58%, Cr 25%, Zr 17%", "motion": "stretches Cr–S and Zr–S"}, {"frequency_cm-1": 279, "symmetry": "Bg", "relative_intensity": null, "raman_active": true, "kinetic_energy": "S 84%, Zr 16%", "motion": "stretches Zr–S"}, {"frequency_cm-1": 310, "symmetry": "Bu (⊥ b)", "relative_intensity": 58, "raman_active": false, "kinetic_energy": "S 48%, Zr 31%, Cr 20%", "motion": "stretches Zr–S"}, {"frequency_cm-1": 314, "symmetry": "Ag", "relative_intensity": null, "raman_active": true, "kinetic_energy": "S 100%", "motion": "stretches Zr–S"}, {"frequency_cm-1": 322, "symmetry": "Au (∥ b)", "relative_intensity": 0, "raman_active": false, "kinetic_energy": "S 100%", "motion": "stretches Zr–S"}]}}, "structure": {"cell": {"a": 6.346, "b": 11.029, "c": 7.746, "beta": 105.43}, "sites": [["In", "4g", 0, 0.1656, 0], ["Cr", "2c", 0, 0, 0.5], ["Zr", "4h", 0, 0.33, 0.5], ["S", "4i", 0.26, 0, 0.3156], ["S", "8j", 0.2359, 0.1672, 0.6986]], "relaxed_in": "r²SCAN", "starting_structure": "a calculated one from the Alexandria database"}, "ground_state": {"method": "r²SCAN", "program": "dft", "energy_above_hull_meV_per_atom": 51, "magnetic_order": "antiferromagnetic"}, "notes_on_the_results": {"notes": ["In r²SCAN the gap is under 0.3 eV, so the crystal was relaxed again in r²SCAN+U+rVV10, with a U of 1 eV on Cr. These results are for that crystal, and the structure that is given is the one from which it began. The new cell is 1.6% smaller, and its gap on the k-mesh is 0.37 eV. HSE06 gave no electronic permittivity. The response to a field didn't converge with the k-points of our usual mesh, and no finer one was run. So PBEsol stood in for HSE06, with a U of 2.8 eV on Cr. In our tests PBEsol+U's value was 8 to 34% above HSE06's in seven magnets, and 81% in one with a narrow gap, so it doesn't compare well with another crystal's in HSE06.", "The second strongest line, at 179 cm⁻¹, is 94% as strong as the strongest, so a small error could make them change places. No line or strength counts as a value, since the structure is unstable.", "The Born charges, as means over directions and each element's atoms, are 2.63 for In, 1.68 for Cr, 5.37 for Zr and −2.95 for S. A line's dipole needn't follow from the mean Born charges, since their principal values run from 1.65 to 4.52 for In, from 0.90 to 2.55 for Cr, from 3.33 to 7.57 for Zr and from −4.31 to −1.57 for S.", "An imaginary frequency means that in r²SCAN+U+rVV10 the crystal would distort along that vibration. Moving the atoms along the vibration at 24i cm⁻¹ would lower the space group to P-1.", "The remaining notes are on the crystal's structure and ground state.", "Calculated moments can open a gap as narrow as this crystal's in one that is really a metal, as r²SCAN's do in TaSe₂, though a real gap may also be wider."]}, "run_times": {"this_property": ["r²SCAN+U+rVV10 single point, 3 runs (22 atoms, spin-polarised): from 8 s (24 k-points) to 21 s (96 k-points) on 16 vCPUs (AMD EPYC), summing to 38 s.", "r²SCAN+U+rVV10 single point, 2 runs (22 atoms, 12 k-points, spin-polarised, light settings): 20 to 28 s each on 4 vCPUs (Intel Xeon).", "r²SCAN+U+rVV10 search for the lowest filling of the orbitals, 2 runs (22 atoms, 9 k-points, spin-polarised, light settings): 36 s each on 4 vCPUs (Intel Xeon).", "r²SCAN+U+rVV10 relaxation, 2 runs (22 atoms, spin-polarised): 30 s (36 k-points, 7 steps) and 31 s (80 k-points, 2 steps) on 16 vCPUs.", "r²SCAN+U+rVV10 single point with band energies, 3 runs (22 atoms, 80 k-points, spin-polarised): from 25 s (bands at 33 k-points) to 1.7 min (bands at 39 k-points) on 16 vCPUs, summing to 3.1 min.", "r²SCAN+U+rVV10 finite-difference Γ-point phonons with their ground state (22 atoms, 80 k-points, spin-polarised): 10 min on 16 vCPUs (AMD EPYC).", "r²SCAN+U+rVV10 single point with Berry-phase polarisation, 19 runs (22 atoms, 96 k-points, spin-polarised): 14 to 72 s each on 16 vCPUs, summing to 17 min.", "HSE06 single point (22 atoms, 16 k-points, spin-polarised): 8.9 min on 16 vCPUs (AMD EPYC).", "HSE06 DFPT permittivity and Born charges with their ground state (22 atoms, 16 k-points, spin-polarised): 54 min on 32 vCPUs (Intel Xeon).", "PBEsol+U single point, 4 runs (22 atoms, spin-polarised): from 14 s (12 k-points, light settings) to 23 s (24 k-points) on 4 vCPUs (Intel Xeon), summing to 77 s.", "PBEsol+U single point (22 atoms, 80 k-points, spin-polarised): 27 s on 16 vCPUs (Intel Xeon).", "PBEsol+U search for the lowest filling of the orbitals, 2 runs (22 atoms, 9 k-points, spin-polarised, light settings): 21 to 84 s each on 4 vCPUs (Intel Xeon).", "PBEsol+U single point with band energies, 3 runs (22 atoms, 80 k-points, spin-polarised): from 28 s (bands at 64 k-points) to 80 s (bands at 63 k-points) on 16 vCPUs, summing to 2.4 min.", "PBEsol+U DFPT permittivity and Born charges with their ground state (22 atoms, 80 k-points, 200-point k-mesh for the density and further k-points of its own for the field's response, spin-polarised): 7.6 min on 32 vCPUs (Intel Xeon).", "Together these used 45 vCPU-hours."]}}